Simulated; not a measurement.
{"formula": "Nb2Co2GaBi", "space_group": "I-42d", "property": "Seebeck coefficient against doping and temperature", "of": {"carriers": "holes"}, "method": {"name": "Boltzmann equation at a constant relaxation time, on HSE06's bands with spin–orbit coupling", "program": "The DFT code and BoltzTraP2 26.3.1", "known_error": "In our only tests with gaps over 1 eV in r²SCAN, on three oxides and TiCoSb, whose gaps reach 2.2 eV, it fell short of all 14 measured coefficients, typically by a third. Our tests had bands that were fitted to HSE06's levels at fewer k-points."}, "notes": ["In an intermetallic compound of a transition metal, HSE06 can make the gap far too wide.", "Each mass is that of one parabolic band with as many holes and the same conductivity or Seebeck coefficient. Those are of the holes alone, and count the undoped crystal's own among them.", "The values without an axis are for grains of all orientations side by side.", "While one sign of carrier conducts, the coefficient depends on how the relaxation time changes with energy, and not on its length. The second set of values has scattering in proportion to the density of states, which in doped crystals missed measurements by more, nearly always falling short, and sometimes had the wrong sign.", "Doping only moves the Fermi level in the static crystal's bands, which is crude at 10²¹ per cm³. Phonon drag and polarons are left out, and whether the crystal can be so doped or so heated isn't calculated.", "The remaining notes are on the crystal's structure and ground state.", "r²SCAN puts the magnetic metals Cr, Fe and Co too low in energy beside many of their compounds, so one that has been made can seem unstable, most of all where that element is among its competing phases.", "In an intermetallic compound, boride, carbide or silicide of a transition metal, the gap in r²SCAN can be too wide as well as too narrow."], "caution": "Some of these results are doubtful; see the notes after them.", "values": {"net_doping_per_cm3": [1e+18, 1e+19, 1e+20, 1e+21], "seebeck_coefficient_microvolt_per_K": {"300 K": [493, 303, 165, 107], "600 K": [698, 502, 318, 174], "900 K": [735, 598, 404, 224]}, "seebeck_coefficient_with_scattering_by_density_of_states_microvolt_per_K": {"300 K": [395, 202, 50, -19], "600 K": [540, 344, 158, 22], "900 K": [599, 446, 251, 80]}, "seebeck_coefficient_by_axis_microvolt_per_K": {"a": {"300 K": [489, 299, 159, 103], "600 K": [691, 494, 311, 171], "900 K": [735, 595, 401, 223]}, "c": {"300 K": [512, 324, 191, 119], "600 K": [726, 529, 342, 184], "900 K": [735, 610, 414, 228]}}, "conductivity_over_relaxation_time_1e18_per_ohm_m_s": {"300 K": [0.034, 0.33, 2.8, 20], "600 K": [0.02, 0.2, 1.9, 14], "900 K": [0.013, 0.12, 1.2, 10]}, "conductivity_over_relaxation_time_by_axis_1e18_per_ohm_m_s": {"a": {"300 K": [0.042, 0.41, 3.5, 22], "600 K": [0.023, 0.23, 2.2, 16], "900 K": [0.015, 0.14, 1.4, 12]}, "c": {"300 K": [0.017, 0.17, 1.6, 15], "600 K": [0.013, 0.13, 1.2, 11], "900 K": [0.0091, 0.085, 0.84, 7.5]}}, "undoped_seebeck_coefficient_microvolt_per_K": {"600 K": -95, "900 K": -234}, "undoped_seebeck_coefficient_with_scattering_by_density_of_states_microvolt_per_K": {"600 K": 240, "900 K": -157}, "undoped_seebeck_coefficient_by_axis_microvolt_per_K": {"a": {"600 K": -18, "900 K": -215}, "c": {"600 K": -308, "900 K": -287}}, "undoped_conductivity_over_relaxation_time_1e18_per_ohm_m_s": {"600 K": 3.7e-05, "900 K": 0.0047}, "undoped_conductivity_over_relaxation_time_by_axis_1e18_per_ohm_m_s": {"a": {"600 K": 4.1e-05, "900 K": 0.0052}, "c": {"600 K": 2.9e-05, "900 K": 0.0037}}, "undoped_carriers_of_each_sign_per_cm3": {"600 K": 850000000000000.0, "900 K": 1.4e+17}, "fermi_level_below_the_valence_band_top_eV": {"300 K": [-0.08, -0.01, 0.07, 0.18], "600 K": [-0.25, -0.13, -0.01, 0.13], "900 K": [-0.48, -0.31, -0.13, 0.06]}, "conductivity_mass_in_electron_masses": {"300 K": [0.83, 0.85, 0.99, 1.4], "600 K": [1.4, 1.4, 1.5, 2.0], "900 K": [2.3, 2.3, 2.4, 2.8]}, "seebeck_mass_in_electron_masses": {"300 K": [1.0, 1.0, 1.5, 3.9], "600 K": [2.4, 2.5, 2.7, 3.8], "900 K": [3.5, 3.5, 3.6, 3.9]}, "highest_power_factor_over_relaxation_time_1e10_W_per_m_K2_s": {"300 K": 23, "600 K": 43, "900 K": 51}, "doping_at_that_power_factor_per_cm3": {"300 K": 1e+21, "600 K": 1e+21, "900 K": 1e+21}, "seebeck_coefficient_at_that_power_factor_microvolt_per_K": {"300 K": 107, "600 K": 174, "900 K": 224}, "gap_of_these_bands_eV": 1.25}, "structure": {"cell": {"a": 5.888, "c": 11.726}, "sites": [["Nb", "8c", 0, 0, 0.2403], ["Co", "8d", 0.2376, 0.25, 0.125], ["Ga", "4a", 0, 0, 0], ["Bi", "4b", 0, 0, 0.5]], "relaxed_in": "r²SCAN", "starting_structure": "a calculated one from the Open Quantum Materials Database"}, "ground_state": {"method": "r²SCAN", "program": "dft", "energy_above_hull_meV_per_atom": 74, "magnetic_order": "none"}, "notes_on_the_results": {"notes": ["HSE06's levels were calculated at every k-point. A rough fit to them, from r²SCAN's bands, served only to choose the first of those k-points.", "The bands have a gap of 1.25 eV, against a gap of 1.05 eV in r²SCAN with spin–orbit coupling.", "Within 0.3 eV of their top, the valence bands have maxima at Γ (one valley), at Γ (one valley, 0.07 eV lower), at a point near k = (0.47, 0, 0) (4 valleys, in one spin–orbit branch, 0.14 eV lower), at the zone-boundary point k = (0.5, 0.5, 0) (2 valleys, shared by 2 bands, 0.18 eV lower) and further off at other points. Here k is in the reciprocal axes of the conventional cell. Valleys with a barrier of under 15 meV between them count as one. Where the coupling parts the spins, a valley that is named for a point may lie beside it. Where two bands cross, the interpolation can make the crossing look like a valley.", "The sums count the calculated bands' states within 1.2 eV of the band edges, with BoltzTraP2's limit on the Fermi function's argument (fd._FD_XMAX) set to 60. For the second set, our script finds the mean squared velocity at each energy in bins of 0.005 meV, on up to eight randomly shifted k-meshes.", "BoltzTraP2 interpolated the bands from 99 k-points that symmetry leaves distinct, and misses further points near the edges by about 2 meV. As a check, the sums were repeated with those further points in the interpolation, with other random shifts. That changes the given tables of Seebeck coefficients and conductivities by 2% or less, with a coefficient's size taken as at least 86 μV/K and at most 500.", "The undoped crystal's own electrons and holes change the coefficient by 10 μV/K or more up to 10¹⁸ per cm³ at 900 K, and the second set's often at heavier doping and lower temperature too. Those values hang on the gap, and on giving electrons and holes the same relaxation time.", "The undoped values hang on the gap, and the coefficient above all on the assumption that electrons and holes have the same relaxation time. At 600 K the two sets disagree even in its sign, so the bands alone don't settle it. At 600 K they hold only for a perfect crystal, since a real one's defects can outnumber so few carriers. At 300 K so few carriers cross the gap that they aren't given.", "The highest power factor is sought among the dopings of 10¹⁷ to 10²¹ per cm³ that give the coefficient the carriers' own sign, and leave the Fermi level within 0.5 eV of the gap. At 300, 600 and 900 K it is still rising at one of those limits."]}, "run_times": {"this_property": ["r²SCAN+SOC single point with band energies, 6 runs (12 atoms, 75 k-points): from 20 s (bands at 5 k-points) to 52 s (bands at 52 k-points) on 16 vCPUs (Intel Xeon), summing to 3.4 min.", "Gaussian-process model of a hybrid's correction to the bands, 4 runs: 1 to 2 s each on 4 vCPUs (AMD EPYC), summing to 6 s.", "HSE06+SOC single point with band energies, 3 runs (12 atoms, 16 k-points, light settings): from 1.8 min (bands at 12 k-points) to 7.5 min (bands at 18 k-points) on 16 vCPUs, summing to 16 min.", "HSE06+SOC single point with band energies, 4 runs (12 atoms, 16 k-points, light settings): from 4.0 min (bands at 7 k-points) to 36 min (bands at 62 k-points) on 16 vCPUs (Intel Xeon), summing to 77 min.", "BoltzTraP2, band interpolation and Boltzmann transport, 2 runs (12 atoms, 32 bands): 66 s (99 irreducible k-points) and 66 s (135 irreducible k-points) on 4 vCPUs (Intel Xeon).", "BoltzTraP2, band interpolation and search for valleys (12 atoms, 32 bands, 99 irreducible k-points): 4 s on 4 vCPUs (Intel Xeon).", "Together these used 26 vCPU-hours."]}}